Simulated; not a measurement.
{"subject": "A step of wet etching: the Ge–Ge bond of Ge(OH)₃–GeH₃, attacked in water by HF₂⁻, with 3 further water molecules", "context": "The cluster is a free molecule that stands for one site of germanium, with no lattice to hold it. The etchant is met in buffered and dilute HF. Clusters and etchants are crossed systematically, so this needn't be a workable etch, and one step's rate isn't a film's etch rate.", "cluster_smiles": "[OH][Ge:1]([OH])([OH])[GeH3:2]", "etchant_smiles": "[F-:3].F", "numbered_atoms": "1 is the centre, 2 leaves it, and 3 or an atom like it attacks. Protons on N, O, S and halogens are free to move, so the names are of the starting forms.", "total_charge": -1, "method": {"search": "A learned potential (OrbMol-v2), with a correction for the solvent that we fitted to DFT, searched at random for the complexes, intermediates and saddles, with protons passing directly or by way of the other molecules. It kept only paths on which the named etchant breaks the named bond, though a water may bind the centre too, and which leave the cluster's other bonds whole. So an attack by another of the molecules, on another bond or on a capping group may be faster. Most of that search ran on a quicker network that we taught to copy the potential, which then refined the lowest. All structures are closed shells, so no path by way of radicals, or of the solid's own electrons and holes, was searched.", "structures_and_vibrations": "B3LYP-D4 in PySCF, in a C-PCM continuum of water with SMD's radii (but at least 2 Å for metals), then converged the lowest candidates, followed each saddle downhill to both its ends by relaxations in short steps, and gave the vibrations, by differences of its forces. Its basis is def2-SVP on H to F, and def2-TZVP on heavier atoms without the main groups' f functions, with diffuse functions on N, chalcogens and halogens. Every structure, vibration and energy here is from DFT or beyond. ", "energies": "Final energies are single points by PySCF, in the def2-TZVPD basis with density fitting, in SMD's continuum of water at 25 °C, with SMD18's radii for Br and I and at least 2 Å for each metal. Elements past Kr have def2's scalar-relativistic core potentials, and there is no other relativity, no spin–orbit coupling and no counterpoise correction. The second continuum is C-PCM, with 1.2 times the van der Waals radii (1.32 Å for H, and at least 2.4 Å for metals) and no surface tensions. The values in a vacuum are on the same structures. There most ions with two or more negative charges don't bind their last electrons, which only the basis holds in. CCSD(T) is a composite estimate of its basis limit in a vacuum, with ωB97M-V's solvation energy added: Hartree–Fock in quadruple zeta, MP2's correlation extrapolated from triple and quadruple zeta (both by PySCF), and Psi4's DLPNO-CCSD(T) less its local MP2 in triple zeta, with its normal cut-offs, but for a tight one on pairs and looser ones on triples. The bases are jun-cc-pV(n+d)Z for H, B to F and Al to Cl, cc-pwCVnZ for the d block, and aug-cc-pwCVnZ less its highest diffuse shell for the heavier p block, with core potentials from Cu on. The d block's outer cores and the heavier p block's d shells are correlated, and other cores are frozen. On 14 small reactions of ours, the local approximation was 0.014 eV (0.6% of their mean size) from canonical CCSD(T) on average, and at most 0.04 eV (3%), and bound every complex a little too weakly.", "charges_and_bond_orders": "Charges, Wiberg's bond orders (both in intrinsic atomic orbitals) and frontier levels are ωB97M-V's in SMD. Atoms are numbered by their lines in that point's own structure, and angles are in degrees.", "free_energies": "A free energy adds to each method's energy the zero-point and thermal terms of a rigid rotor and harmonic oscillator, with Grimme's free-rotor entropy for soft modes, at 1 mol/L. Each state is the lowest arrangement that was found for it, with no symmetry number or entropy of conformers, so values are for one bond. Changes of conformer and of hydrogen bonds, the moves of protons away from an intermediate's centre or within the reactants' and products' complexes, and a metal's uptake of water are all taken to be fast.", "barriers_and_rates": "The barrier is the largest rise in free energy along the path, from the separate reactants, their complex, or any intermediate that is reached before that rise's top. B3LYP-D4, with estimated thermal terms, judges which minima off the path are so reached. But where such a minimum seemed deep enough to raise the barrier, and its way in lay within about 30 kJ/mol of that top, ωB97M-V at 25 °C settles it for all methods. Every method's barrier is along the path that is lowest by ωB97M-V, which needn't be its own lowest. Rates are Eyring's, with no tunnelling or recrossing. The continuum is that of pure water at 25 °C at every temperature, which is a rough stand-in for a hot or concentrated bath, and its own entropy is counted in the energy. Bringing molecules together costs a gas's entropy here, so a barrier from the separate reactants probably grows too fast with temperature, by roughly 15 kJ/mol in 100 K, and these rates give no reliable activation energy."}, "known_errors": "These calculations missed their check against measurements, in every method. On 31 measured rates of molecules in water, ωB97M-V's barriers are 13 kJ/mol (17%) off on average, which is over a hundredfold in rate. It orders 49 of 53 clearly different pairs of molecules' rates rightly, but its differences are about as far off as the measured ones are large. Against 19 etch rates of Si, Ge and their compounds, each taken as one site's barrier, it's 27 kJ/mol (30%) off, and orders only 16 of 21 clear pairs rightly, so it doesn't predict selectivities. Its 22 activation energies are 30 kJ/mol (51%) too low on average. No molecule tested an oxidation, fluoride's attack on Si, or any bond of Si or Ge but Si–O, and nothing tested HfO₂, ZrO₂, a low-k film or any III–V compound but AlN. For bonds of Ge, ωB97M-V rightly makes SiGe slower than Si in TMAH, but with a barrier 40 kJ/mol (46%) too high. That of Ge in H₂O₂ is 57 (83%) too high, which wrongly makes it slower than Si there, though it really etches far faster. In our own tests, three new searches in place of the one, with an earlier and less thorough way of following them up, moved 102 barriers by 4 kJ/mol (6%) on average, 13 of them by over 10, and by at most 26. Converging and vibrating the structures again in a triple-zeta basis on every atom moved 21 smaller cases' barriers by 1.2 kJ/mol (1.4%) on average, and by at most 4. The forces leave out the grid's response. Adding it, on a finer grid, moved 34 structures' free energies by 0.3 kJ/mol on average (0.4% of a typical barrier), and by at most 3.", "separate_reactants": {"about": "The zero of every level is the cluster alone at 1 mol/L, and the etchant together with its waters at 1 mol/L, each in the continuum. The etchant's waters are arranged as in a further search, for forms with fewer hydrogen bonds, whose softer vibrations lower the free energy. ", "cluster": {"centre": "Ge2", "centre's_charge": 1.37, "centre's_neighbours": [{"atoms": "Ge2–Ge5", "group": "GeH₃, which leaves", "length_ang": 2.442, "bond_order": 0.9, "charge": 0.26}, {"atoms": "Ge2–O1", "group": "OH", "length_ang": 1.804, "bond_order": 0.75, "charge": -0.89, "hydrogen_bonds_accepted": 0, "angle_from_the_leaving_atom": 117}, {"atoms": "Ge2–O3", "group": "OH", "length_ang": 1.799, "bond_order": 0.76, "charge": -0.88, "hydrogen_bonds_accepted": 0, "angle_from_the_leaving_atom": 117}, {"atoms": "Ge2–O4", "group": "OH", "length_ang": 1.813, "bond_order": 0.73, "charge": -0.89, "hydrogen_bonds_accepted": 0, "angle_from_the_leaving_atom": 114}], "highest_filled_eV": -9.989, "lowest_empty_eV": 0.733}, "etchant_with_its_waters": {"molecules": "HF₂⁻ + 3 H₂O", "highest_filled_eV": -11.33, "imaginary_modes_counted_as_real_per_cm": ["52i"]}}, "mechanism": "associative: the centre takes a new group, and the bond breaks afterwards", "lowest_path_found": [{"point": "the reactants' complex", "molecules": "Ge₂H₆O₃ + HF₂⁻ + 3 H₂O", "free_energy_at_25_C_kJ_per_mol": {"ωB97M-V": 26.3, "PBE0-D3(BJ)": 21.6, "r²SCAN-D4": 16.4, "LC-ωPBE-D3(BJ)": 30.5, "ωB97M-V in C-PCM": 14.5}, "energy_without_thermal_terms_by_ωB97M-V_kJ_per_mol": -54.4, "centre": "Ge2", "centre's_charge": 1.33, "centre's_neighbours": [{"atoms": "Ge2–Ge5", "group": "GeH₃, which leaves", "length_ang": 2.431, "bond_order": 0.92, "charge": 0.28}, {"atoms": "Ge2–O1", "group": "OH", "length_ang": 1.802, "bond_order": 0.75, "charge": -0.91, "hydrogen_bonds_accepted": 0, "angle_from_the_leaving_atom": 116}, {"atoms": "Ge2–O3", "group": "OH", "length_ang": 1.796, "bond_order": 0.79, "charge": -0.9, "hydrogen_bonds_accepted": 0, "angle_from_the_leaving_atom": 112}, {"atoms": "Ge2–O4", "group": "OH", "length_ang": 1.814, "bond_order": 0.73, "charge": -0.87, "hydrogen_bonds_accepted": 1, "angle_from_the_leaving_atom": 109}]}, {"point": "saddle 1", "what": "Between the two ends of its descents, Ge2–F6 forms.", "unstable_mode_per_cm": "52i", "that_mode_mostly_changes": ["Ge2–F6"], "free_energy_at_25_C_kJ_per_mol": {"ωB97M-V": 52.5, "PBE0-D3(BJ)": 54.0, "r²SCAN-D4": 46.4, "LC-ωPBE-D3(BJ)": 57.9, "ωB97M-V in C-PCM": 44.0}, "energy_without_thermal_terms_by_ωB97M-V_kJ_per_mol": -22.2, "centre": "Ge2", "centre's_charge": 1.34, "centre's_neighbours": [{"atoms": "Ge2–Ge5", "group": "GeH₃, which leaves", "length_ang": 2.428, "bond_order": 0.91, "charge": 0.28}, {"atoms": "Ge2–O1", "group": "OH", "length_ang": 1.851, "bond_order": 0.65, "charge": -0.8, "hydrogen_bonds_accepted": 1, "angle_from_the_leaving_atom": 107}, {"atoms": "Ge2–O3", "group": "OH", "length_ang": 1.801, "bond_order": 0.76, "charge": -0.89, "hydrogen_bonds_accepted": 0, "angle_from_the_leaving_atom": 122}, {"atoms": "Ge2–O4", "group": "OH", "length_ang": 1.808, "bond_order": 0.73, "charge": -0.87, "hydrogen_bonds_accepted": 1, "angle_from_the_leaving_atom": 117}, {"atoms": "Ge2–F6", "group": "F", "length_ang": 2.64, "bond_order": 0.1, "charge": -0.69, "hydrogen_bonds_accepted": 2, "angle_from_the_leaving_atom": 78}], "other_imaginary_modes_counted_as_real_per_cm": ["9i"]}, {"point": "intermediate 1", "what": "an adduct", "molecules": "Ge₂H₆O₃F⁻ + HF + 3 H₂O", "free_energy_at_25_C_kJ_per_mol": {"ωB97M-V": 43.7, "PBE0-D3(BJ)": 45.8, "r²SCAN-D4": 35.3, "LC-ωPBE-D3(BJ)": 50.6, "ωB97M-V in C-PCM": 21.9}, "energy_without_thermal_terms_by_ωB97M-V_kJ_per_mol": -35.4, "centre": "Ge2", "centre's_charge": 1.37, "centre's_neighbours": [{"atoms": "Ge2–Ge5", "group": "GeH₃, which leaves", "length_ang": 2.434, "bond_order": 0.9, "charge": 0.24}, {"atoms": "Ge2–O1", "group": "OH", "length_ang": 1.834, "bond_order": 0.68, "charge": -0.84, "hydrogen_bonds_accepted": 1, "angle_from_the_leaving_atom": 123}, {"atoms": "Ge2–O3", "group": "OH", "length_ang": 1.929, "bond_order": 0.53, "charge": -0.82, "hydrogen_bonds_accepted": 1, "angle_from_the_leaving_atom": 96}, {"atoms": "Ge2–O4", "group": "OH", "length_ang": 1.829, "bond_order": 0.69, "charge": -0.85, "hydrogen_bonds_accepted": 1, "angle_from_the_leaving_atom": 123}, {"atoms": "Ge2–F7", "group": "F", "length_ang": 1.957, "bond_order": 0.4, "charge": -0.69, "hydrogen_bonds_accepted": 0, "angle_from_the_leaving_atom": 89}]}, {"point": "saddle 2", "what": "Between the two ends of its descents, Ge2–Ge5 breaks.", "unstable_mode_per_cm": "86i", "that_mode_mostly_changes": ["Ge2–Ge5"], "free_energy_at_25_C_kJ_per_mol": {"ωB97M-V": 145.2, "PBE0-D3(BJ)": 141.9, "r²SCAN-D4": 131.3, "LC-ωPBE-D3(BJ)": 166.6, "ωB97M-V in C-PCM": 126.8}, "energy_without_thermal_terms_by_ωB97M-V_kJ_per_mol": 68.4, "centre": "Ge2", "centre's_charge": 1.78, "centre's_neighbours": [{"atoms": "Ge2–Ge5", "group": "GeH₃, which leaves", "length_ang": 3.455, "bond_order": 0.12, "charge": -0.36}, {"atoms": "Ge2–O1", "group": "OH", "length_ang": 1.771, "bond_order": 0.8, "charge": -0.87, "hydrogen_bonds_accepted": 0, "angle_from_the_leaving_atom": 73}, {"atoms": "Ge2–O3", "group": "OH", "length_ang": 1.773, "bond_order": 0.77, "charge": -0.84, "hydrogen_bonds_accepted": 1, "angle_from_the_leaving_atom": 84}, {"atoms": "Ge2–O4", "group": "OH", "length_ang": 1.763, "bond_order": 0.8, "charge": -0.88, "hydrogen_bonds_accepted": 0, "angle_from_the_leaving_atom": 82}, {"atoms": "Ge2–F6", "group": "F", "length_ang": 1.78, "bond_order": 0.59, "charge": -0.6, "hydrogen_bonds_accepted": 0, "angle_from_the_leaving_atom": 171}], "other_imaginary_modes_counted_as_real_per_cm": ["44i"]}, {"point": "intermediate 2", "what": "an intermediate with the bond broken and a new group on the centre", "molecules": "GeH₃O₃F + GeH₃⁻ + HF + 3 H₂O", "free_energy_at_25_C_kJ_per_mol": {"ωB97M-V": 136.2, "PBE0-D3(BJ)": 129.0, "r²SCAN-D4": 117.9, "LC-ωPBE-D3(BJ)": 156.1, "ωB97M-V in C-PCM": 123.1}, "energy_without_thermal_terms_by_ωB97M-V_kJ_per_mol": 58.2, "centre": "Ge2", "centre's_charge": 1.83, "centre's_neighbours": [{"atoms": "Ge2–Ge5", "group": "GeH₃, which leaves", "length_ang": 4.132, "bond_order": 0, "charge": -0.34}, {"atoms": "Ge2–O1", "group": "OH", "length_ang": 1.757, "bond_order": 0.82, "charge": -0.88, "hydrogen_bonds_accepted": 0, "angle_from_the_leaving_atom": 51}, {"atoms": "Ge2–O3", "group": "OH", "length_ang": 1.757, "bond_order": 0.82, "charge": -0.89, "hydrogen_bonds_accepted": 0, "angle_from_the_leaving_atom": 87}, {"atoms": "Ge2–O4", "group": "OH", "length_ang": 1.77, "bond_order": 0.77, "charge": -0.85, "hydrogen_bonds_accepted": 1, "angle_from_the_leaving_atom": 91}, {"atoms": "Ge2–F6", "group": "F", "length_ang": 1.764, "bond_order": 0.62, "charge": -0.58, "hydrogen_bonds_accepted": 0, "angle_from_the_leaving_atom": 152}]}, {"point": "saddle 3", "what": "Between the two ends of its descents, H19 moves from O8 to Ge5.", "unstable_mode_per_cm": "1006i", "that_mode_mostly_changes": ["O8–H19", "Ge5–H19"], "free_energy_at_25_C_kJ_per_mol": {"ωB97M-V": 143.3, "PBE0-D3(BJ)": 132.2, "r²SCAN-D4": 116.0, "LC-ωPBE-D3(BJ)": 153.2, "ωB97M-V in C-PCM": 127.0}, "energy_without_thermal_terms_by_ωB97M-V_kJ_per_mol": 71.0, "centre": "Ge2", "centre's_charge": 1.83, "centre's_neighbours": [{"atoms": "Ge2–Ge5", "group": "GeH₃, which leaves", "length_ang": 4.363, "bond_order": 0, "charge": -0.14}, {"atoms": "Ge2–O1", "group": "OH", "length_ang": 1.75, "bond_order": 0.84, "charge": -0.89, "hydrogen_bonds_accepted": 0, "angle_from_the_leaving_atom": 64}, {"atoms": "Ge2–O3", "group": "OH", "length_ang": 1.764, "bond_order": 0.79, "charge": -0.86, "hydrogen_bonds_accepted": 1, "angle_from_the_leaving_atom": 107}, {"atoms": "Ge2–O4", "group": "OH", "length_ang": 1.763, "bond_order": 0.8, "charge": -0.86, "hydrogen_bonds_accepted": 0, "angle_from_the_leaving_atom": 60}, {"atoms": "Ge2–F6", "group": "F", "length_ang": 1.767, "bond_order": 0.61, "charge": -0.58, "hydrogen_bonds_accepted": 0, "angle_from_the_leaving_atom": 146}], "other_changing_bonds": [{"atoms": "Ge5–H19", "length_ang": 1.899, "bond_order": 0.5}, {"atoms": "O8–H19", "length_ang": 1.202, "bond_order": 0.43}]}, {"point": "the products' complex", "molecules": "GeH₃O₃F₂⁻ + GeH₄ + 3 H₂O", "free_energy_at_25_C_kJ_per_mol": {"ωB97M-V": -3.9, "PBE0-D3(BJ)": 16.1, "r²SCAN-D4": -7.8, "LC-ωPBE-D3(BJ)": 7.2, "ωB97M-V in C-PCM": -15.7}, "energy_without_thermal_terms_by_ωB97M-V_kJ_per_mol": -81.9, "centre": "Ge2", "centre's_charge": 1.8, "centre's_neighbours": [{"atoms": "Ge2–Ge5", "group": "GeH₄, which leaves", "length_ang": 4.375, "bond_order": 0, "charge": 0.39}, {"atoms": "Ge2–O1", "group": "OH", "length_ang": 1.807, "bond_order": 0.7, "charge": -0.85, "hydrogen_bonds_accepted": 1}, {"atoms": "Ge2–O3", "group": "OH", "length_ang": 1.796, "bond_order": 0.74, "charge": -0.88, "hydrogen_bonds_accepted": 0}, {"atoms": "Ge2–O4", "group": "OH", "length_ang": 1.804, "bond_order": 0.71, "charge": -0.85, "hydrogen_bonds_accepted": 1}, {"atoms": "Ge2–F6", "group": "F", "length_ang": 1.866, "bond_order": 0.47, "charge": -0.62, "hydrogen_bonds_accepted": 1}, {"atoms": "Ge2–F7", "group": "F", "length_ang": 1.853, "bond_order": 0.49, "charge": -0.64, "hydrogen_bonds_accepted": 0}]}], "barrier": {"at_25_C_kJ_per_mol": {"ωB97M-V": 145.2, "PBE0-D3(BJ)": 141.9, "r²SCAN-D4": 131.3, "LC-ωPBE-D3(BJ)": 166.6, "ωB97M-V in C-PCM": 127.0}, "range_over_the_methods_kJ_per_mol": 39.6, "that_range_as_percent_of_ωB97M-V's_barrier": 27, "by_ωB97M-V_it_runs": "from the separate reactants to saddle 2", "its_parts_by_ωB97M-V_kJ_per_mol": {"energy_in_a_vacuum": -13.2, "the_continuum": 81.6, "zero_point_energy": 9.8, "thermal_enthalpy": -9.0, "minus_T_times_entropy": 76.1}, "the_same_rise_by_the_structures'_B3LYP-D4_kJ_per_mol": 163.7}, "rates": [{"celsius": 25, "barrier_by_ωB97M-V_kJ_per_mol": 145.2, "log10_of_the_rate_per_second_with_1_mol_per_L_of_etchant": {"ωB97M-V": -12.7, "PBE0-D3(BJ)": -12.1, "r²SCAN-D4": -10.2, "LC-ωPBE-D3(BJ)": -16.4, "ωB97M-V in C-PCM": -9.5}, "log10_of_the_dilute_rate_constant_from_the_separate_reactants_by_ωB97M-V_L_per_mol_s": -12.7}, {"celsius": 80, "barrier_by_ωB97M-V_kJ_per_mol": 158.4, "log10_of_the_rate_per_second_with_1_mol_per_L_of_etchant": {"ωB97M-V": -10.6, "PBE0-D3(BJ)": -10.1, "r²SCAN-D4": -8.5, "LC-ωPBE-D3(BJ)": -13.7, "ωB97M-V in C-PCM": -8.0}}], "another_path": {"mechanism": "associative: the centre takes a new group, and the bond breaks afterwards", "points": ["the reactants' complex", {"point": "saddle 4", "what": "Between the two ends of its descents, Ge2–F7 forms and H17 moves from F6 to O3.", "unstable_mode_per_cm": "75i", "that_mode_mostly_changes": ["Ge2–F7"], "free_energy_at_25_C_kJ_per_mol": {"ωB97M-V": 62.4, "PBE0-D3(BJ)": 63.4, "r²SCAN-D4": 54.7, "LC-ωPBE-D3(BJ)": 66.9, "ωB97M-V in C-PCM": 49.9}, "energy_without_thermal_terms_by_ωB97M-V_kJ_per_mol": -13.1, "centre": "Ge2", "centre's_charge": 1.34, "centre's_neighbours": [{"atoms": "Ge2–Ge5", "group": "GeH₃, which leaves", "length_ang": 2.426, "bond_order": 0.91, "charge": 0.28}, {"atoms": "Ge2–O1", "group": "OH", "length_ang": 1.818, "bond_order": 0.71, "charge": -0.87, "hydrogen_bonds_accepted": 1, "angle_from_the_leaving_atom": 118}, {"atoms": "Ge2–O3", "group": "OH", "length_ang": 1.843, "bond_order": 0.66, "charge": -0.81, "hydrogen_bonds_accepted": 1, "angle_from_the_leaving_atom": 108}, {"atoms": "Ge2–O4", "group": "OH", "length_ang": 1.797, "bond_order": 0.78, "charge": -0.9, "hydrogen_bonds_accepted": 0, "angle_from_the_leaving_atom": 120}, {"atoms": "Ge2–F7", "group": "F", "length_ang": 2.607, "bond_order": 0.11, "charge": -0.74, "hydrogen_bonds_accepted": 2, "angle_from_the_leaving_atom": 77}], "other_changing_bonds": [{"atoms": "O3–H17", "length_ang": 1.372, "bond_order": 0.29}, {"atoms": "F6–H17", "length_ang": 1.031, "bond_order": 0.53}]}, {"point": "intermediate 3", "what": "an adduct", "molecules": "Ge₂H₇O₃F + F⁻ + 3 H₂O", "free_energy_at_25_C_kJ_per_mol": {"ωB97M-V": 35.3, "PBE0-D3(BJ)": 38.8, "r²SCAN-D4": 26.7, "LC-ωPBE-D3(BJ)": 42.7, "ωB97M-V in C-PCM": 26.4}, "energy_without_thermal_terms_by_ωB97M-V_kJ_per_mol": -53.6, "centre": "Ge2", "centre's_charge": 1.38, "centre's_neighbours": [{"atoms": "Ge2–Ge5", "group": "GeH₃, which leaves", "length_ang": 2.437, "bond_order": 0.9, "charge": 0.25}, {"atoms": "Ge2–O1", "group": "OH₂", "length_ang": 2.084, "bond_order": 0.36, "charge": -0.74, "hydrogen_bonds_accepted": 0, "angle_from_the_leaving_atom": 94}, {"atoms": "Ge2–O3", "group": "OH", "length_ang": 1.814, "bond_order": 0.73, "charge": -0.89, "hydrogen_bonds_accepted": 0, "angle_from_the_leaving_atom": 123}, {"atoms": "Ge2–O4", "group": "OH", "length_ang": 1.821, "bond_order": 0.7, "charge": -0.85, "hydrogen_bonds_accepted": 1, "angle_from_the_leaving_atom": 122}, {"atoms": "Ge2–F6", "group": "F", "length_ang": 1.896, "bond_order": 0.47, "charge": -0.67, "hydrogen_bonds_accepted": 0, "angle_from_the_leaving_atom": 97}]}, {"point": "saddle 5", "what": "Between the two ends of its descents, Ge2–Ge5 breaks and H17 moves from O4 to F7.", "unstable_mode_per_cm": "81i", "that_mode_mostly_changes": ["Ge2–Ge5"], "free_energy_at_25_C_kJ_per_mol": {"ωB97M-V": 148.9, "PBE0-D3(BJ)": 145.4, "r²SCAN-D4": 136.1, "LC-ωPBE-D3(BJ)": 170.3, "ωB97M-V in C-PCM": 130.1}, "energy_without_thermal_terms_by_ωB97M-V_kJ_per_mol": 73.0, "centre": "Ge2", "centre's_charge": 1.81, "centre's_neighbours": [{"atoms": "Ge2–Ge5", "group": "GeH₃, which leaves", "length_ang": 3.533, "bond_order": 0.1, "charge": -0.37}, {"atoms": "Ge2–O1", "group": "OH", "length_ang": 1.776, "bond_order": 0.77, "charge": -0.83, "hydrogen_bonds_accepted": 1, "angle_from_the_leaving_atom": 69}, {"atoms": "Ge2–O3", "group": "OH", "length_ang": 1.767, "bond_order": 0.8, "charge": -0.85, "hydrogen_bonds_accepted": 0, "angle_from_the_leaving_atom": 81}, {"atoms": "Ge2–O4", "group": "OH", "length_ang": 1.771, "bond_order": 0.76, "charge": -0.82, "hydrogen_bonds_accepted": 1, "angle_from_the_leaving_atom": 87}, {"atoms": "Ge2–F6", "group": "F", "length_ang": 1.766, "bond_order": 0.62, "charge": -0.58, "hydrogen_bonds_accepted": 0, "angle_from_the_leaving_atom": 168}], "other_changing_bonds": [{"atoms": "O4–H17", "length_ang": 1.466, "bond_order": 0.22}, {"atoms": "F7–H17", "length_ang": 0.995, "bond_order": 0.58}]}, "intermediate 2", "saddle 3", "the products' complex"], "barrier_at_25_C_kJ_per_mol": {"ωB97M-V": 148.9, "PBE0-D3(BJ)": 145.4, "r²SCAN-D4": 136.1, "LC-ωPBE-D3(BJ)": 170.3, "ωB97M-V in C-PCM": 130.1}}, "net_reaction": {"about": "That bond's reaction with the neutral reagent, between separate molecules in the continuum with no explicit water, each at 1 mol/L but for water, which is pure. Against eight measured equilibria, ωB97M-V's net reactions are 28 kJ/mol (109%) too favourable for the four in which HF replaces a borate's OH, and 6 (47%) off on average for the rest. Against the NBS tables (Wagman et al., J. Phys. Chem. Ref. Data 11, Suppl. 2, 1982), ωB97M-V in SMD hydrates a lone HF 14 kJ/mol (43%) too weakly, and a water 4 kJ/mol (16%) too strongly, which by itself makes the side with HF too high.", "smiles": "F + [OH][Ge]([OH])([OH])[GeH3] >> [GeH4] + [OH][Ge]([OH])([OH])[F]", "free_energy_at_25_C_kJ_per_mol": {"ωB97M-V": -31.4, "PBE0-D3(BJ)": -20.1, "r²SCAN-D4": -33.6, "LC-ωPBE-D3(BJ)": -30.4, "CCSD(T)": -25.2, "ωB97M-V in C-PCM": -37.9}, "energy_without_thermal_terms_by_ωB97M-V_kJ_per_mol": -22.8}, "other_saddles_or_held_points": {"about": "These are the structures' own B3LYP-D4 energies, with no thermal terms, above the reactants' complex. None is on the paths above.", "list": [{"between": ["intermediate 1", "a side reaction's product"], "is_a_saddle": true, "energy_kJ_per_mol": 74.3, "changing_bonds_ang": ["O–Ge 2.03", "O–H 1.02", "Ge–F 2.55"]}, {"between": ["the products' complex", "an intermediate with the bond broken and a new group on the centre"], "is_a_saddle": true, "energy_kJ_per_mol": 131.3, "changing_bonds_ang": ["O–H 1.19", "Ge–H 1.91"]}, {"between": ["an intermediate with the bond broken and a new group on the centre", "a side reaction's product"], "is_a_saddle": true, "energy_kJ_per_mol": 153.3, "changing_bonds_ang": ["O–Ge 1.99", "Ge–Ge 3.45"]}, {"between": ["the reactants' complex", "intermediate 2"], "is_a_saddle": true, "energy_kJ_per_mol": 170.3, "changing_bonds_ang": ["Ge–Ge 3.43"]}]}, "starts_in_the_search": 8254, "series": ["Ge–GeH₃, with OH or GeH₃ on the centre, in which what changes is the number of GeH₃ groups on the centre", "Ge–GeH₃, with H or OH on the centre, in which what changes is the number of OH groups on the centre", "Ge–GeH₃, with OH or F on the centre, in which what changes is the number of F groups on the centre", "M(OH)₃–M′H₃, in which what changes is the elements M and M′", "Ge(OH)₃–GeH₃ with each etchant"], "structures_ang": {"the separate cluster": ["O -0.567 -2.142 0.263", "Ge 0.351 -0.594 0.139", "O 1.337 -0.820 1.627", "O 1.568 -0.811 -1.187", "Ge -0.968 1.454 -0.036", "H -1.269 -2.207 -0.403", "H 1.903 -0.053 1.808", "H 1.298 -0.361 -2.004", "H -2.002 1.441 1.099", "H -1.651 1.455 -1.410", "H -0.002 2.638 0.104"], "the reactants' complex": ["O -1.122 -1.271 0.142", "Ge -0.208 -0.587 -1.252", "O -1.492 0.108 -2.298", "O 0.800 0.772 -0.594", "Ge 1.224 -2.129 -2.469", "F -0.717 2.371 0.898", "F -0.794 1.403 2.992", "O -2.782 1.988 -0.743", "O 2.629 -0.295 1.138", "O 0.317 -1.072 2.492", "H -0.592 -1.257 0.980", "H -2.023 0.771 -1.788", "H 0.257 1.393 -0.043", "H 2.239 -2.708 -1.472", "H 0.348 -3.245 -3.056", "H 1.941 -1.358 -3.587", "H -0.767 1.855 2.036", "H -3.501 1.585 -0.234", "H -2.062 2.150 -0.084", "H 2.044 0.161 0.482", "H 3.127 0.414 1.572", "H 1.197 -0.836 2.116", "H -0.063 -0.213 2.770"], "saddle 1": ["O 0.653 2.578 0.204", "Ge 0.336 0.768 0.430", "O 0.984 0.599 2.102", "O 1.549 0.124 -0.746", "Ge -2.006 0.386 -0.081", "F -0.028 -1.704 1.282", "F 0.080 3.640 -1.904", "O 1.280 -2.625 -0.703", "O -2.060 -2.576 2.640", "O 0.879 1.223 -3.243", "H 1.543 2.851 0.483", "H 0.802 -0.337 2.319", "H 1.528 -0.864 -0.805", "H -2.086 -0.846 -0.990", "H -2.753 0.159 1.239", "H -2.546 1.632 -0.804", "H 0.319 3.211 -1.019", "H 2.078 -3.076 -0.388", "H 0.758 -2.398 0.123", "H -1.752 -3.373 3.094", "H -1.270 -2.257 2.120", "H 0.565 2.098 -2.950", "H 1.148 0.786 -2.404"], "intermediate 1": ["O 0.689 1.798 -0.342", "Ge 0.808 0.435 0.880", "O 0.679 -0.853 -0.551", "O -0.811 -0.109 1.534", "Ge 2.929 -0.371 1.763", "F 0.743 -3.152 0.053", "F 0.787 1.824 2.258", "O -1.539 -0.609 -2.262", "O -1.435 2.080 -2.004", "O -2.807 -1.399 0.124", "H 0.770 2.634 0.144", "H -0.089 -0.740 -1.157", "H -1.051 0.449 2.291", "H 3.929 0.800 1.781", "H 2.707 -0.861 3.206", "H 3.499 -1.520 0.913", "H 0.711 -2.124 -0.208", "H -1.587 0.382 -2.290", "H -1.461 -0.905 -3.181", "H -2.178 2.416 -1.480", "H -0.678 2.010 -1.365", "H -2.493 -1.227 -0.787", "H -2.121 -0.958 0.677"], "saddle 2": ["O 2.489 -1.541 1.727", "Ge 0.828 -1.039 1.370", "O 0.172 -1.367 -0.243", "O 0.359 0.458 2.173", "Ge 2.941 1.117 -0.312", "F -0.028 -2.318 2.263", "F -2.164 1.267 1.778", "O -2.677 0.656 -0.456", "O -0.281 0.871 -1.749", "O -2.515 -2.028 -0.316", "H 3.049 -0.900 1.229", "H 0.097 -0.561 -0.818", "H -0.582 0.720 2.011", "H 3.993 2.229 0.141", "H 3.526 0.939 -1.786", "H 1.823 2.189 -0.746", "H -2.409 1.002 0.771", "H -1.860 0.843 -0.981", "H -2.738 -0.339 -0.452", "H 0.441 1.471 -1.468", "H -0.212 0.812 -2.715", "H -2.721 -2.519 -1.126", "H -1.531 -1.960 -0.296"], "intermediate 2": ["O 1.696 -1.142 2.120", "Ge 0.108 -1.627 1.543", "O 0.012 -2.426 -0.018", "O -1.058 -0.310 1.744", "Ge 2.851 0.932 -0.189", "F -0.343 -2.902 2.676", "F -1.718 1.337 -1.474", "O -3.141 -0.478 0.072", "O -0.549 2.026 0.465", "O 0.082 -0.702 -2.068", "H 2.138 -0.515 1.463", "H 0.028 -1.776 -0.781", "H -1.875 -0.448 1.180", "H 1.992 2.293 -0.276", "H 4.227 1.656 -0.545", "H 2.530 0.521 -1.709", "H -1.176 1.690 -0.606", "H -2.764 0.116 -0.610", "H -3.198 -1.346 -0.356", "H 0.407 2.117 0.250", "H -0.622 1.224 1.047", "H 0.948 -0.254 -1.998", "H -0.575 0.012 -1.932"], "saddle 3": ["O -1.270 -0.820 -1.497", "Ge -2.019 0.265 -0.347", "O -1.750 -0.101 1.358", "O -1.730 1.979 -0.640", "Ge 1.811 1.580 -1.968", "F -3.761 0.137 -0.614", "F 0.472 -2.340 -0.421", "O 2.010 -0.507 0.316", "O -1.097 -2.657 1.628", "O 0.712 0.733 2.292", "H -0.579 -1.432 -1.082", "H -1.567 -1.078 1.516", "H -0.861 2.140 -1.065", "H 1.639 1.107 -3.463", "H 0.564 2.561 -1.900", "H 2.929 2.676 -2.175", "H 1.400 -1.278 0.030", "H 1.553 -0.049 1.083", "H 1.960 0.294 -0.578", "H -0.439 -2.633 0.879", "H -0.574 -2.816 2.428", "H -0.215 0.545 2.013", "H 0.812 1.694 2.207"], "the products' complex": ["O 0.400 1.306 1.380", "Ge -0.762 1.626 0.035", "O -1.668 3.176 -0.022", "O -1.055 0.353 -1.209", "Ge 2.700 -0.260 -1.860", "F -2.100 0.853 1.081", "F 0.576 2.396 -0.991", "O -0.482 -2.237 -0.253", "O -2.914 -1.786 1.148", "O 0.788 -1.335 2.069", "H -2.142 -2.139 0.656", "H 3.590 -1.462 -2.226", "H -0.442 0.481 -1.952", "H 1.455 -0.262 -2.764", "H 2.281 -0.363 -0.388", "H 3.491 1.041 -2.086", "H -2.496 3.089 0.476", "H 0.027 -2.010 0.559", "H 1.280 1.630 1.128", "H 0.635 -0.379 1.875", "H -0.657 -1.361 -0.662", "H 0.213 -1.531 2.824", "H -2.716 -0.828 1.180"], "saddle 4": ["O -0.240 0.384 -1.459", "Ge 0.049 -0.288 0.205", "O -0.876 0.970 1.183", "O -1.042 -1.690 0.474", "Ge 2.326 -0.353 1.039", "F 0.090 3.161 1.381", "F 1.291 -1.723 -1.583", "O 0.224 -3.842 -0.742", "O -3.456 1.195 0.384", "O 0.682 3.030 -1.415", "H 0.283 -0.234 -2.015", "H -1.824 1.052 0.896", "H -0.661 -2.526 0.114", "H 3.241 0.282 -0.017", "H 2.702 -1.820 1.287", "H 2.395 0.444 2.354", "H -0.330 2.221 1.311", "H 0.737 -3.059 -1.127", "H 0.841 -4.285 -0.142", "H -3.475 1.443 -0.554", "H -3.875 0.320 0.410", "H 0.543 3.216 -0.468", "H 0.373 2.102 -1.512"], "intermediate 3": ["O 0.407 -0.969 -0.755", "Ge -0.177 -1.270 1.223", "O -1.041 -2.703 0.524", "O 1.601 -1.544 1.511", "Ge -1.199 0.933 1.421", "F -0.570 -1.850 2.985", "F 1.691 1.118 -1.291", "O -1.657 -0.319 -2.365", "O 3.051 0.824 0.963", "O -0.483 2.150 -2.252", "H -0.383 -0.861 -1.353", "H -1.485 -3.180 1.243", "H 1.727 -1.800 2.439", "H -1.762 1.108 2.842", "H -2.332 1.034 0.387", "H -0.133 2.001 1.136", "H -1.318 0.613 -2.405", "H -1.586 -0.655 -3.271", "H 0.377 1.821 -1.860", "H 2.610 -0.005 1.243", "H 2.594 1.029 0.110", "H -0.902 2.662 -1.544", "H 0.969 -0.135 -0.933"], "saddle 5": ["O 1.064 -1.308 1.578", "Ge -0.037 -0.021 2.109", "O 0.607 1.447 2.851", "O -1.417 0.340 1.058", "Ge 2.043 1.085 -0.524", "F -0.774 -0.776 3.524", "F -1.685 2.406 -0.246", "O -1.086 0.779 -2.548", "O -0.059 -3.205 -0.185", "O -1.908 -1.295 -0.872", "H 1.617 -0.849 0.888", "H 1.148 1.950 2.216", "H -1.618 -0.371 0.347", "H 1.637 0.803 -2.045", "H 1.677 2.634 -0.555", "H 3.596 1.281 -0.818", "H -1.549 1.605 0.328", "H -0.111 0.771 -2.497", "H -1.340 1.461 -1.897", "H 0.376 -2.620 0.473", "H 0.635 -3.415 -0.828", "H -1.232 -2.009 -0.776", "H -1.583 -0.691 -1.581"]}, "run_times": ["search by a learned potential (OrbMol-v2) plus a model of solvation, 4 runs (11 to 23 atoms): 94 to 1,126 s each on 16 vCPUs (AMD EPYC, Intel Xeon).", "convergence of saddles, with the descents to their ends, by B3LYP-D4 in C-PCM water, in PySCF, 13 runs (23 atoms): 71 to 1,518 s each on 8 vCPUs (AMD EPYC, Intel Xeon).", "relaxation of the lowest candidates by B3LYP-D4 in C-PCM water, in PySCF, 6 runs (23 atoms): 231 to 1,600 s each on 8 vCPUs (AMD EPYC, Intel Xeon).", "vibrations by B3LYP-D4 in C-PCM water, in PySCF, 11 runs (23 atoms): 545 to 783 s each on 16 vCPUs (AMD EPYC, Intel Xeon).", "def2-TZVPD single points in PySCF, in four functionals in SMD water, and in ωB97M-V also in C-PCM and a vacuum, 18 runs (2 to 23 atoms): 11 to 833 s each on 4 vCPUs (AMD EPYC, Intel Xeon).", "relaxation of the lowest candidates by B3LYP-D4 in C-PCM water, in PySCF, 8 runs (2 to 12 atoms): 12 to 139 s each on 4 vCPUs (AMD EPYC, Intel Xeon).", "vibrations by B3LYP-D4 in C-PCM water, in PySCF, 7 runs (2 to 12 atoms): 7 to 210 s each on 4 vCPUs (AMD EPYC, Intel Xeon).", "search by a learned potential (OrbMol-v2) plus a model of solvation, 3 runs (2 to 8 atoms): 11 to 182 s each on 4 vCPUs (AMD EPYC)."]}